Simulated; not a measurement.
{"formula": "Ta2Ir2GaSb", "space_group": "I-42d", "property": "electric field gradients and quadrupole couplings", "method": {"name": "r²SCAN", "program": "dft", "known_error": "These runs use's own PAW data, which differ from the ground state's."}, "notes": ["The gradients are for atoms at rest. Vzz is the tensor's principal value of largest size. A coupling is the size of eQVzz/h, for the isotope's tabulated quadrupole moment Q (Stone, IAEA, INDC(NDS)-0833, 2021).", "Spin–orbit coupling is left out, which can move the gradients at and beside Ta, Ir and Sb. In our tests it moved some heavy elements' by next to nothing, and Bi's in Bi₂Se₃ by over half.", "The remaining notes are on the crystal's structure and ground state.", "In an intermetallic compound, boride, carbide or silicide of a transition metal, the gap in r²SCAN can be too wide as well as too narrow."], "caution": "Some of these results are doubtful; see the notes after them.", "structure": {"cell": {"a": 6.103, "c": 12.18}, "sites": [["Ta", "8c", 0, 0, 0.2446], ["Ir", "8d", 0.247, 0.25, 0.125], ["Ga", "4a", 0, 0, 0], ["Sb", "4b", 0, 0, 0.5]], "relaxed_in": "r²SCAN", "starting_structure": "a calculated one from the Open Quantum Materials Database"}, "values": {"sites": {"Ta": {"Vzz_1e21_V_per_m2": -6.93, "asymmetry": 0.95, "isotope": "181Ta", "quadrupole_coupling_size_MHz": 531, "highest_NQR_line_MHz": 103}, "Ir": {"Vzz_1e21_V_per_m2": -11.4, "asymmetry": 0.9, "Vzz_axis": "at 89° to its shortest bond (to Ta)", "isotope": "191Ir", "quadrupole_coupling_size_MHz": 226, "highest_NQR_line_MHz": 127}, "Ga": {"Vzz_1e21_V_per_m2": -0.84, "asymmetry": 0.0, "isotope": "69Ga", "quadrupole_coupling_size_MHz": 3.47, "highest_NQR_line_MHz": 1.73}, "Sb": {"Vzz_1e21_V_per_m2": 1.34, "asymmetry": 0.0, "isotope": "121Sb", "quadrupole_coupling_size_MHz": 17.6, "highest_NQR_line_MHz": 5.28}}}, "ground_state": {"method": "r²SCAN", "program": "dft", "energy_above_hull_meV_per_atom": 0, "magnetic_order": "none"}, "notes_on_the_results": {"notes": ["By Löwdin's projections in the DFT code, Ir's d orbitals hold 7.99 electrons, and dxy + dx²−y² − (dxz + dyz)/2 − dz² is −0.02, with z along the axis of Vzz. These counts move charge from anions to cations, so they compare only between sites with like neighbours, and to about 0.03 electron. A positive imbalance makes Vzz more positive, but uneven p orbitals, which aren't counted, often outweigh it.", "The gradient at Ir is less sure than the known error says.", "Where the asymmetry is near 1, Vzz's sign and axis say little."]}, "run_times": {"this_property": ["r²SCAN single point with electric field gradients (12 atoms, 200 k-points): 68 s on 4 vCPUs (Intel Xeon).", "r²SCAN single point (12 atoms, 200 k-points): 27 s on 4 vCPUs (AMD EPYC).", "Together these used 6.3 vCPU-minutes."]}}